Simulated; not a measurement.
{"property": "capture of carriers at a defect's level", "host": "bixbyite In₂O₃", "formula": "In2O3", "space_group": "Ia-3", "defect": "N on a site of O next to Si on a site of In", "symbol": "N_O–Si_In", "level": "(+2/+1)", "lies_on": "site 2 of In's 2 kinds (6 O at a mean 2.19 Å in the crystal)", "series": ["Capture at the levels of N_O–Si_In in bixbyite In₂O₃", "Capture at the (+2/+1) level of N_O in bixbyite In₂O₃, alone and with a neighbouring defect", "Capture at the (+2/+1) level of Si_In in bixbyite In₂O₃, alone and with a neighbouring defect"], "method": "Every value is calculated by DFT, and not measured, in our plane-wave PAW DFT code. Each is under its method's name: the screened hybrid HSE06; DD-r²SCAN, which is r²SCAN with a share of 1/ε∞ = 0.232 of unscreened exact exchange; the middle-range hybrid HISS; or plain r²SCAN, whose gap is too narrow. The cell has 160 sites, on r²SCAN's lattice, with one mean-value k-point and smooth cutoffs centred on 510 eV (HSE06 and HISS) and 540 eV (DD-r²SCAN and r²SCAN). Each charge's start came from a search of many sites, shapes and spins in r²SCAN and HSE06, on an earlier build. HSE06 relaxed those starts. To find two states that a downhill path joins, one charge's structure is then given the other charge and relaxed. Each method relaxed both states at those spins, and followed each along the line through the minima, with closed shells kept unpolarised. Lower electronic states were searched for at both minima's structures, and not at the other points. The points take a looser SCF tolerance than the default, which moved a test's energy by under 0.2 meV. Where the carrier leaves its orbital on the defect, the difference of the two curves is extended as a straight line. Levels have Kumagai and Oba's correction (Phys. Rev. B 89, 195205), and count from that method's own band edges. The ions beyond the cell are added, as a second vibration that a point charge displaces, to the relaxation energies, Huang–Rhys factors, light, barriers and cross-sections. Cross-sections follow Alkauskas, Yan and Van de Walle (Phys. Rev. B 90, 075202), on each method's anharmonic curves. All take HSE06's electron–phonon coupling with the bands within 26 meV of the edge, uncorrected for the cell's charge, and a point charge's Sommerfeld factor at HSE06's harmonic mean mass. That analysis is by our own code. There is no spin–orbit coupling, dispersion term, vibrational entropy or narrowing of the gap by vibrations.", "lab_check": {"result": "This kind missed most of the marks that were set before it was compared with measurements. Only its levels passed. The figures are HSE06's, mostly for Si, Ge and GaN, and no gate oxide or silicon nitride was checked.", "levels": "Passed in HSE06 and DD-r²SCAN, and missed in the other two. 55 of 57 were found, and missed by 0.13 eV on average (10% of the gap), and by up to 0.67. DD-r²SCAN's missed by 0.13, HISS's by 0.18 and r²SCAN's by 0.28. Differences within a host missed by 0.14 eV, which is 90% of their mean size, though those over 0.2 eV had the right sign in 93% of pairs. The only three in oxides (Ga₂O₃ and ZnO) were all about 0.4 eV too shallow (34 to 71% of their depth). HSE06's gaps of GaN and AlN are 8% too narrow, and the other hybrids' 5 to 16% too wide. Oxides' gaps may be further off.", "relaxation_energies": "Missed. 20 were too large by 0.17 eV on average (53% of the measured mean), as an offset and not a factor, and the other hybrids' were larger still. In GaN about 0.07 eV of that comes from how the measured ones are defined. Changes within a host were good to 28%, and those over 0.1 eV had the right sign in 96% of pairs. Ten phonon energies were 37% too low, largely as they leave out the ions beyond the cell.", "light": "Missed. All 16 energies were too low, by 0.45 eV on average (17%; DD-r²SCAN's missed by 12% and HISS's by 11%) and by up to 1.3 in ZnO, though changes over 0.2 eV within a host all had the right sign. Ten widths in GaN were within 11% on average, but their order was unreliable.", "cross_sections": "Missed badly. 30 of 44 got a value. The 16 that release under three times their relaxation energy were off by a median factor of 10, and by up to 10⁵. The other 14 were off by a median factor of about 6,000, and by up to 10¹⁰ or more, nearly all too low, as were all 7 at attractive centres.", "barriers": "Missed. The cross-sections' own had a value for only 11, which missed by 0.02 eV on average, or as much as their size. Of the 16 classical barriers on the curves, 8 were under 0.1 eV, and the rest were 0.12 to 2.3 eV. So a high barrier or a small cross-section here doesn't show that the real capture is slow."}, "known_error": "A random sample, of 69 levels of 25 defects, was repeated in HSE06 in a cell about twice as large, at one k-point. In gaps over 2 eV the levels moved by 0.3% of the gap on average, the relaxation energies by 1.5% of their mean and the barriers by 5% of theirs. In narrower gaps those were 1.3%, 7% and 27%, the last mostly in a few cases. Cross-sections typically moved under twofold, but at worst by over 10⁵ (in Ge). By the later, fuller set of those repeats, about one in nine distances between the minima, and one in seven Huang–Rhys factors, moved by 10% or more. Searching 26 crossings in all coordinates changed their barriers by about 20% of their mean, and lowered 5 by over 0.1 eV. In a small cell, VASP's HSE06 repeated 172 sums of the two relaxation energies to 0.3% of their mean in the wider gaps, and to 0.5% in the narrower. In one more it ended in another electronic state, and was 55% higher. A barrier that rests on an extended curve is rough. Searching 61 defects again, with three times the random moves, found a lower state at 7 of their 183 stable charges (4%).", "definitions": "Q is the mass-weighted distance along the straight line from the higher charge's minimum (x = 0) to the lower's (x = 1). A charge's relaxation energy is its energy at the other's structure above its own minimum. Its phonon energy is from the cell's curvature along Q about that minimum, and its Huang–Rhys factor counts the phonons in its relaxation. A barrier on the curves is the least classical energy at which the two states meet, with the carrier at its band's edge. Tunnelling or a crossing off the line can make a real activation energy far lower, and a repulsive centre's field adds to it. Marcus's is (released − λ)²/4λ, for the mean relaxation energy λ, where the two are within twofold. A capture is inverted if it releases more than the final charge's relaxation energy. Light's energies are vertical ones, between the level and that band's edge. They're given where they lie in the gap and both charges keep the carrier on the defect, and don't show that it glows. A width is at half height, for a Gaussian. It takes one vibration along the line for all those in the cell, and so is narrower than they would give wherever soft and stiff ones both take part. A cross-section is for direct capture by many phonons alone, into one final structure, and is the coefficient over √(3kT/m), with the density-of-states mass. It leaves out capture through excited or hydrogen-like states, other vibrations, Auger capture and light, so a real one can be far larger. The carrier is taken to be in its band, though many oxides trap holes by themselves. A host's atom between the sites, with an empty site beside it, has sometimes just swung aside by about 1 Å, with its bonds whole. A small v is a vacancy.", "notes_with_values_in_HSE06_unless_they_name_another_method": ["In this host HSE06 traps a hole with no defect, about 0.12 eV from its band's edge. So a defect binds one only by as much as its level is deeper than that.", "Some of these results are doubtful; see the notes after them."], "band_gap_eV": {"HSE06": 2.6, "DD-r²SCAN": 3.52, "HISS": 3.55, "r²SCAN": 1.67}, "level_above_valence_band_eV": {"HSE06": 1.91, "DD-r²SCAN": 2.16, "HISS": 2.37, "r²SCAN": 0.9}, "distance_between_the_minima_u½Å": {"HSE06": 6.66, "DD-r²SCAN": 6.63, "HISS": 6.8, "r²SCAN": 6.43}, "longest_move_of_an_atom_Å": {"HSE06": 0.86, "DD-r²SCAN": 0.86, "HISS": 0.89, "r²SCAN": 0.82}, "part_of_each_relaxation_energy_from_ions_beyond_the_cell_eV": 0.22, "states": [{"charge": 2, "net_spin_μB": 0, "structure_in_HSE06": "One O lies between the sites, with 1 N at 1.51 Å, 1 Si at 1.65 Å, 4 In at 2.50 to 3.23 Å and 6 O at 2.53 to 3.19 Å. One N lies on a 4-fold site of O, with 1 O at 1.51 Å and 3 In at 2.10 to 2.25 Å. One Si lies 0.64 Å from a 6-fold site of In, with 4 O at 1.64 to 1.65 Å. A 4-fold site of O is empty, 1.43 Å from the O, 2.63 Å from the N and 2.77 Å from the Si. Only an atom's twelve nearest neighbours are counted, and others may be as near as the last.", "relaxation_energy_eV": {"HSE06": 2.56, "DD-r²SCAN": 2.6, "HISS": 2.92, "r²SCAN": 1.82}, "phonon_energy_meV": {"HSE06": 53, "DD-r²SCAN": 53, "HISS": 57, "r²SCAN": 47}, "Huang_Rhys_factor": {"HSE06": 47.0, "DD-r²SCAN": 48.0, "HISS": 50.0, "r²SCAN": 37.0}}, {"charge": 1, "net_spin_μB": 1, "structure_in_HSE06": "One N lies 0.36 Å from a 4-fold site of O, with 3 In at 2.08 to 2.14 Å. One Si lies 0.37 Å from a 6-fold site of In, with 4 O at 1.68 to 1.69 Å. Those two atoms are 2.82 Å apart.", "relaxation_is_a_rough_one_from_an_extended_curve_in": "HSE06, DD-r²SCAN, HISS and r²SCAN", "relaxation_energy_eV": {"HSE06": 3.4, "DD-r²SCAN": 3.76, "HISS": 4.05, "r²SCAN": 2.87}, "phonon_energy_meV": {"HSE06": 27, "DD-r²SCAN": 27, "HISS": 28, "r²SCAN": 27}, "Huang_Rhys_factor": {"HSE06": 120.0, "DD-r²SCAN": 130.0, "HISS": 140.0, "r²SCAN": 100.0}}], "electron_capture": {"reaction": "N_O–Si_In(+2) + e⁻ → N_O–Si_In(+1)", "centre": "attractive", "energy_released_eV": {"HSE06": 0.69, "DD-r²SCAN": 1.36, "HISS": 1.17, "r²SCAN": 0.77}, "barrier_rests_on_an_extended_curve_in": "HSE06, DD-r²SCAN, HISS and r²SCAN", "Marcus's_barrier_eV": {"HSE06": 0.44, "DD-r²SCAN": 0.26, "HISS": 0.38, "r²SCAN": 0.27}, "no_cross_section": "No usable electron–phonon coupling was obtained."}, "hole_capture": {"reaction": "N_O–Si_In(+1) + h⁺ → N_O–Si_In(+2)", "centre": "repulsive", "energy_released_eV": {"HSE06": 1.91, "DD-r²SCAN": 2.16, "HISS": 2.37, "r²SCAN": 0.9}, "barrier_on_the_curves_eV": {"DD-r²SCAN": 0.09}, "Marcus's_barrier_eV": {"HSE06": 0.1, "DD-r²SCAN": 0.08, "HISS": 0.09, "r²SCAN": 0.22}, "no_cross_section": "No usable electron–phonon coupling was obtained."}, "agreement_between_methods": {"the_level_lies": {"in the gap's upper half": "HSE06, DD-r²SCAN, HISS and r²SCAN"}, "the_lower_barrier_on_the_curves_is": {"the hole's": "HSE06, DD-r²SCAN, HISS and r²SCAN"}, "the_electron's_capture_is": {"not inverted": "HSE06, DD-r²SCAN, HISS and r²SCAN"}, "the_hole's_capture_is": {"not inverted": "HSE06, DD-r²SCAN, HISS and r²SCAN"}, "range_of_λ_among_the_hybrids_as_percent_of_its_mean": 16}, "atoms_in_HSE06": {"orbital_that_takes_the_carrier": "By Löwdin's projections at x = 0.5 and one k-point, which can make like atoms differ, it has 60% on N1 (mostly p) and 24% on O1 (mostly p), and 2% on the half of the atoms that is furthest from the defect.", "bonds_and_near_distances_that_change_most_Å_from_+2_to_+1": ["O1–N1 1.510 → 2.735", "O1–In4 3.306 → 2.479", "O1–In5 3.094 → 2.523", "In7–O3 2.197 → 2.454", "O4–In6 2.157 → 2.317", "In8–O4 2.451 → 2.315"], "columns": "atom | place at x = 0, in Å from the defect's middle | move to x = 1, in Å | moments at x = 0 and 1, in μB | Bader charges likewise", "nearest_atoms": ["N1 | 1.14 0.66 -0.63 | 0.39 0.21 -0.16 | 0.00 0.80 | -0.87 -1.11", "Si1 | 0.43 -1.00 1.12 | -0.33 0.13 -0.21 | 0.00 0.01 | 3.29 3.26", "O1 | -0.11 0.06 -0.03 | -0.84 -0.12 -0.09 | 0.00 0.04 | -1.12 -1.54", "O2 | -0.77 -1.88 1.80 | -0.10 -0.03 -0.01 | 0.00 0.00 | -1.54 -1.52", "O3 | 1.42 -0.15 2.11 | -0.23 0.09 -0.22 | 0.00 0.02 | -1.54 -1.54", "O4 | 1.27 -2.05 0.17 | -0.21 0.13 -0.15 | 0.00 0.01 | -1.52 -1.52", "In1 | -0.16 1.86 -1.78 | -0.01 -0.14 0.12 | 0.00 0.02 | 1.91 1.92", "In2 | 2.65 -0.84 -1.32 | 0.06 0.02 -0.03 | 0.00 0.02 | 1.93 1.93", "In3 | 2.55 1.70 0.80 | 0.10 0.04 0.00 | 0.00 0.02 | 1.91 1.91", "In4 | -2.47 -0.91 -2.13 | 0.09 0.02 0.16 | 0.00 0.00 | 1.92 1.96", "In5 | -2.41 1.83 1.04 | 0.02 -0.13 -0.07 | 0.00 0.00 | 1.94 1.97", "O5 | -1.04 0.35 -3.07 | 0.02 -0.02 -0.04 | 0.00 0.00 | -1.29 -1.30", "O6 | -1.03 2.97 -0.12 | 0.01 0.00 0.04 | 0.00 0.00 | -1.29 -1.30", "O7 | -3.26 -1.82 -0.45 | -0.10 -0.09 0.00 | 0.00 0.00 | -1.30 -1.30", "O8 | 1.36 2.75 -2.85 | -0.03 -0.02 0.02 | 0.00 0.02 | -1.32 -1.31", "In6 | 2.74 -3.45 0.90 | -0.09 0.09 0.00 | 0.00 0.00 | 1.99 1.98", "In7 | 2.65 -0.90 3.77 | -0.05 0.02 -0.05 | 0.00 0.00 | 1.99 1.96", "In8 | 0.46 -3.44 -1.68 | -0.01 0.05 0.01 | 0.00 0.00 | 1.98 1.98"]}, "curves_in_HSE06": {"columns": "x | Q in u½Å | the cell's energy in eV above its own minimum, of N_O–Si_In(+2) | of N_O–Si_In(+1). Brackets mark a point that the curve leaves out, as one charge's electrons are changing their state there or before it, and a dash one that wasn't obtained.", "points": ["-0.32 | -2.13 | 2.665 | (3.506)", "-0.26 | -1.70 | 1.454 | (2.295)", "-0.18 | -1.22 | 0.635 | (1.476)", "-0.13 | -0.84 | 0.266 | (1.107)", "0.00 | 0.00 | 0.000 | (0.841)", "0.12 | 0.83 | 0.156 | (0.995)", "0.25 | 1.66 | 0.495 | (1.326)", "0.38 | 2.50 | 0.893 | 1.307", "0.50 | 3.33 | 1.285 | 0.832", "0.62 | 4.16 | 1.635 | 0.473", "0.75 | 4.99 | 1.925 | 0.216", "0.88 | 5.82 | 2.154 | 0.056", "1.00 | 6.66 | 2.342 | 0.000", "1.20 | 7.98 | 2.664 | 0.159", "1.38 | 9.20 | 3.148 | 0.624", "1.56 | 10.39 | 3.931 | 1.424", "1.74 | 11.57 | (5.102) | 2.626"]}, "host_crystal": {"primitive_cell_Å": ["5.0785 5.0785 5.0785", "5.0785 -5.0785 -5.0785", "-5.0785 5.0785 -5.0785"], "supercell_matrix": [[-1, 1, 0], [-1, -1, -2], [-1, -2, -1]], "nearest_image_Å": 14.4, "means_over_directions_in_r²SCAN": {"optical_permittivity": 4.31, "static_permittivity": 10.5, "mean_longitudinal_optical_phonon_meV": 70}, "masses_of_one_band_and_valley_in_HSE06": {"electron": {"density_of_states": 0.22, "harmonic_mean": 0.22}, "hole": {"density_of_states": 5.0, "harmonic_mean": 4.4}}}, "notes_on_the_results": {"notes_with_values_in_HSE06_unless_they_name_another_method": ["At the other charge's structure N_O–Si_In(+2) has a lower electronic state than the one whose values are given: by 0.67 eV in HSE06 (net spin 2 μB), 0.86 eV in DD-r²SCAN (net spin 2 μB), 0.81 eV in HISS (net spin 2 μB) and 0.58 eV in r²SCAN (net spin 2 μB).", "N_O–Si_In(+1) is never the lowest charge (a negative U), by at least 0.04 eV: +2 and 0 are equal at 1.88 eV from the valence band's edge.", "When the lowest N_O–Si_In(+2) was given an electron, a carrier stayed spread over the cell as it relaxed.", "In HSE06, DD-r²SCAN, HISS and r²SCAN an atom moves by over 0.6 Å, so one straight vibration describes the change only roughly."]}, "run_times": ["HSE06 relaxation and search for lower electronic states in our DFT code, 4 runs (160 atoms): 25 to 31 s each on one H100.", "HSE06 in our DFT code: both charges' relaxations, the points of both curves, and the searches for lower electronic states (160 atoms): 335 s on one H100.", "HSE06 relaxation of the perfect supercell, and band edges in the primitive cell, in our DFT code (160 atoms): 18 s on one H200.", "DD-r²SCAN in our DFT code: both charges' relaxations, the points of both curves, and the searches for lower electronic states (160 atoms): 374 s on one H100.", "DD-r²SCAN relaxation of the perfect supercell, and band edges in the primitive cell, in our DFT code (160 atoms): 17 s on one H100.", "HISS in our DFT code: both charges' relaxations, the points of both curves, and the searches for lower electronic states (160 atoms): 484 s on one H100.", "HISS relaxation of the perfect supercell, and band edges in the primitive cell, in our DFT code (160 atoms): 38 s on one H200.", "r²SCAN in our DFT code: both charges' relaxations, the points of both curves, and the searches for lower electronic states (160 atoms): 1,318 s on 32 vCPUs (Intel Xeon 6975P-C).", "r²SCAN relaxation of the perfect supercell, and band edges in the primitive cell, in our DFT code (160 atoms): 28 s on 32 vCPUs (AMD EPYC)."]}